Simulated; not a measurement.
{"formula": "Rh2NiGe", "space_group": "Fmmm", "property": "magnetocrystalline anisotropy and orbital moments", "method": {"name": "r²SCAN with spin–orbit coupling, in the projected form, by second variation, summed by tetrahedra", "program": "dft", "known_error": "On 20 ferromagnetic metals in our tests, given their measured structures and orders, it had the measured easy direction for 16 and the anisotropy constant within a factor of two for 10, but another order can reverse its sign. r²SCAN has no unique form for spins that can tilt. On 60 random magnets with small cells, in the DFT code but with smearing, older PAW data and coarser k-meshes, the spin–orbit part in its multicollinear form, which we trust less, differed from the projected form's by a median of 21%, and had the other sign for 6. In the projected form, second variation came within 10% of self-consistent runs for 56 of the 58 of those that had both."}, "notes": ["The anisotropy field is 2K/M, the magnetic hardness is √(K/μ₀M²), and the bound on the energy product is for a coercivity as large as that field.", "The anisotropy is for 0 K, and includes the dipolar energy. We haven't tested the orbital moments against measurements.", "An element's sites are numbered as they come in the structure.", "The remaining notes are on the crystal's structure and ground state.", "r²SCAN can give a metal moments that are too large, or that the real one lacks, and can choose the wrong order."], "caution": "The crystal's structure or ground state is in some doubt; see the notes after the results.", "structure": {"cell": {"a": 6.733, "b": 7.802, "c": 7.916}, "sites": [["Rh", "8f", 0.25, 0.25, 0.25], ["Rh", "8g", 0.2061, 0, 0], ["Ni", "8h", 0, 0.2804, 0], ["Ge", "8i", 0, 0, 0.2701]], "relaxed_in": "r²SCAN", "starting_structure": "a calculated one from the Alexandria database"}, "values": {"anisotropy_constant_MJ_per_m3": 0.34, "anisotropy_energy_meV_per_magnetic_atom": 0.055, "easy_axis": "c", "hard_axis": "a", "direction_is_clear_of_the_k_point_error": true, "anisotropy_field_T": 2.8, "magnetic_hardness_parameter": 2.13, "bound_on_the_energy_product_kJ_per_m3": 19, "spin_magnetisation_T": 0.31, "orbital_moments_μB": {"spins along c": {"Rh1": 0.022, "Rh2": 0.017, "Ni": 0.054}, "spins along b": {"Rh1": 0.009, "Rh2": 0.021, "Ni": 0.037}}}, "measured": ["Measured on NiGeRh2 (Fm-3m): saturation moment per atom 0.1425 μB (4.2 K, magnetization).", "Measured on Rh2NiGe (phase not stated): saturation moment per atom 0.142 μB (5 K)."], "ground_state": {"method": "r²SCAN", "program": "dft", "energy_above_hull_meV_per_atom": 61, "magnetic_order": "ferromagnetic", "kind_of_order_is_decided_in_this_method": false}, "notes_on_the_results": {"notes": ["Spin–orbit coupling is added to the collinear state by second variation. In r²SCAN the spin moments within atomic spheres are Rh1 0.31, Rh2 0.39, Ni 0.77 μB. The magnetic atoms are taken to be those of Rh2 and Ni.", "The easiest direction is c. Spins along b cost 0.055 meV per magnetic atom more, and along a, the hardest, 0.080. The barrier between the first two is K = 0.341 MJ/m³, to within about 0.088 from the k-points and how they are summed.", "In meV per magnetic atom, the energy along b less that along c is made of +0.084 from spin–orbit coupling in second variation with smearing, −0.028 from removing the smearing and −0.001 from the dipolar fields between the atoms (without a sample's shape). Half the change in each element's spin–orbit energy is Rh +0.028, Ni +0.059, Ge −0.006. That splits what two elements cause together equally between them, and would add up to the first part if second order were exact.", "Orbital moments are means over a site's atoms, projected on orthogonalised (Löwdin) atomic orbitals, in second variation, and positive where parallel to the atom's spin.", "The dipolar part is summed over the spin density of the run without spin–orbit coupling. It leaves out each atom's field on itself, taking an atom to be all the points that lie nearest to it.", "In its projected form, r²SCAN sees the spin density only along the direction that is being tested, so a tilt of the spins away from that direction has no exchange field.", "The finest k-mesh has 9,261 points. The directions' energies are summed on it by tetrahedra, which have no smearing but converge more slowly with the k-mesh. The density, the spin and orbital moments and the elements' shares have a Gaussian smearing of 0.1 eV. The PAW data and the cutoff, of 528 eV, are the defaults of the DFT code.", "The remaining notes are on the crystal's structure and ground state.", "The magnetic order is undecided, since the lowest states are too close to rank with confidence."]}, "run_times": {"this_property": ["r²SCAN single point (8 atoms, 7×7×7 k-mesh, spin-polarised): 17 s on 4 vCPUs (Intel Xeon).", "NumPy and SciPy, dipolar sum over the spin density: 3 s on 4 vCPUs (Intel Xeon).", "r²SCAN single point with force-theorem magnetic anisotropy, continued from the converged state, 2 runs (8 atoms, 7×7×7 k-mesh, spin-polarised): 2.9 min (14×14×14 k-mesh for the non-self-consistent bands) and 5.9 min (21×21×21 k-mesh for the non-self-consistent bands) on 4 vCPUs (Intel Xeon).", "Together these used 37 vCPU-minutes."]}}